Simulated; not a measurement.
{"formula": "C10H10N5O6V", "space_group": "P-1", "property": "refractive index and optical absorption", "method": {"name": "r²SCAN+rVV10 by independent particles, moved to HSE06's gap, without excitons, local fields, phonons or spin–orbit coupling", "program": "dft", "known_error": "In our tests on three crystals of molecules or rare-gas atoms the refractive index was 6 to 9% too high, partly because their relaxed cells are denser than the measured ones."}, "notes": ["The onsets rest on HSE06's gap, which is too narrow in such crystals, and leave out excitons, which lower a real edge and so take back much of that error, or reverse it. In our two tests, that gap lay 0.3 and 0.4 eV above the measured edge of absorption.", "Coordinates of k are in the reciprocal axes of the conventional cell.", "The remaining notes are on the crystal's structure and ground state.", "In a crystal of molecules, the gap in r²SCAN+rVV10 was typically 35 to 45% narrower than by G₀W₀ in our tests."], "values": {"refractive_index_at_long_wavelengths": 1.78, "electronic_permittivity": 3.16, "refractive_index_at_589_nm": 1.82, "refractive_index_at_589_nm_by_polarisation": {"at 27° from a": 1.72, "at 34° from c": 1.8, "at 29° from b": 1.94}, "birefringence_at_long_wavelengths": 0.194, "birefringence_at_589_nm": 0.216, "abbe_number": 24, "onset_of_direct_absorption_at_1_per_μm_eV": 4.14, "onset_above_band_gap_eV": 0.16, "onset_of_direct_absorption_at_10_per_μm_eV": 5.03, "direct_absorption_at_589_nm_per_μm": 0, "efficiency_of_an_ideal_solar_cell_0.5_μm_thick_by_direct_absorption_percent": 0.0}, "structure": {"cell": {"a": 7.684, "b": 8.076, "c": 12.074, "alpha": 75.02, "beta": 85.2, "gamma": 65.04}, "sites": [["V", "2i", 0.1457, 0.0159, 0.2135], ["C", "2i", 0.2129, 0.8047, 0.4509], ["C", "2i", 0.2321, 0.4119, 0.7675], ["C", "2i", 0.2276, 0.2622, 0.3694], ["C", "2i", 0.2346, 0.975, 0.4626], ["C", "2i", 0.2503, 0.1265, 0.8729], ["C", "2i", 0.253, 0.2917, 0.4746], ["C", "2i", 0.2633, 1.0037, 0.5671], ["C", "2i", 0.4232, 0.3287, 0.7376], ["C", "2i", 0.4266, 0.1566, 0.1054], ["C", "2i", 0.4424, 0.0447, 0.8463], ["O", "2i", 0.0749, 0.8275, 0.7842], ["O", "2i", 0.1486, 0.9121, 0.1141], ["O", "2i", 0.1679, 0.8127, 0.3475], ["O", "2i", 0.2355, 0.6721, 0.5337], ["O", "2i", 0.2469, 0.2001, 0.1267], ["O", "2i", 0.4888, 0.2696, 0.0488], ["N", "2i", 0.1467, 0.312, 0.8358], ["N", "2i", 0.1882, 0.6321, 0.0129], ["N", "2i", 0.2196, 0.1031, 0.3644], ["N", "2i", 0.273, 0.1621, 0.573], ["N", "2i", 0.4724, 0.8536, 0.2206], ["H", "2i", 0.0727, 0.6198, 0.0583], ["H", "2i", 0.1521, 0.695, 0.9268], ["H", "2i", 0.1506, 0.5627, 0.7372], ["H", "2i", 0.1815, 0.0435, 0.9275], ["H", "2i", 0.2214, 0.7217, 0.0457], ["H", "2i", 0.2123, 0.3671, 0.2893], ["H", "2i", 0.2562, 0.423, 0.4795], ["H", "2i", 0.2733, 0.8986, 0.6463], ["H", "2i", 0.3026, 0.5012, 0.0229], ["H", "2i", 0.4913, 0.4108, 0.6815]], "relaxed_in": "r²SCAN+rVV10", "starting_structure": "a measured one from the Crystallography Open Database"}, "ground_state": {"method": "r²SCAN+rVV10", "program": "dft", "energy_above_hull_meV_per_atom": 200, "magnetic_order": "none"}, "notes_on_the_results": {"notes": ["Every transition is moved up by 1.22 eV, which makes the least direct gap 4.05 eV, as in HSE06. The band gap in HSE06 is 3.99 eV, and without phonons nothing is absorbed between the two.", "The transition across r²SCAN+rVV10's least direct gap, at the zone-boundary point k = (0, 0.5, 0), is forbidden or nearly so: its Kane energy 2|p|²/m is under 0.01 eV. The first transition at that point whose mean Kane energy is 1 eV or more lies 1.35 eV higher.", "Some polarisation reaches 1 per μm at 4.10 eV, and at 4.57 eV all of them do, a spread of 0.47 eV. The first polarisation lies at 42° from a and the last at 19° from c, 48° apart.", "Up to 11 eV, the mean ε₂, smoothed by 0.1 eV, has 5 peaks, of which the lowest in energy and the most prominent are 4.2 at 5.3 eV, 3.5 at 6.2 eV, 2.5 at 7.6 eV and 2.3 at 8.7 eV.", "The remaining notes are on the crystal's structure and ground state.", "Its volume ends 5% smaller than in the measured structure from which it began. The calculation leaves out thermal and zero-point expansion."]}, "run_times": {"this_property": ["HSE06 single point with band energies (64 atoms, 18 k-points, bands at 7 k-points): 91 s on 32 vCPUs (Intel Xeon).", "r²SCAN+rVV10 single point with independent-particle optics (64 atoms, 30 k-points, 291 bands, k·p interpolation between the k-points): 44 s on 16 vCPUs (AMD EPYC).", "r²SCAN+rVV10 single point with independent-particle optics (64 atoms, 30 k-points, 1 k-point for the optics, 100 empty bands): 37 s on 16 vCPUs (AMD EPYC).", "Together these used 70 vCPU-minutes."]}}